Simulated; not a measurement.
{"formula": "NbV4In", "space_group": "F-43m", "property": "a calculation that gave no result", "of": {"calculation": "magnetocrystalline anisotropy", "settings": {"functional": "r2SCAN", "self-consistent": false}}, "method": {"name": "magnetocrystalline anisotropy, for the crystal as relaxed in r²SCAN", "program": "dft"}, "caution": "The crystal's structure or ground state is in some doubt; see the notes after the results.", "structure": {"cell": {"a": 7.172}, "sites": [["Nb", "4a", 0, 0, 0], ["V", "16e", 0.6284, 0.6284, 0.6284], ["In", "4c", 0.25, 0.25, 0.25]], "relaxed_in": "r²SCAN", "starting_structure": "a calculated one from the Alexandria database"}, "ground_state": {"method": "r²SCAN", "program": "dft", "energy_above_hull_meV_per_atom": 126, "magnetic_order": "antiferromagnetic", "kind_of_order_is_decided_in_this_method": false}, "notes_on_the_results": {"notes": ["The anisotropy is not settled, since the spins' response to spin–orbit coupling comes out unstable. An unstable response may be the method's fault, or the calculated collinear order may be no minimum.", "The remaining notes are on the crystal's structure and ground state.", "The magnetic order is undecided, since the lowest states are too close to rank with confidence. DFT often gives a metal weak moments that the real one lacks, so this one's may not be real."]}, "run_times": {"this_calculation": ["r²SCAN single point with force-theorem magnetic anisotropy, stopped by an error, 3 runs (6 atoms, 432 k-points, spin-polarised): 24 to 63 s each on 16 vCPUs (AMD EPYC), summing to 2.2 min."]}}